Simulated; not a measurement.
{"formula": "ScCoP", "space_group": "Pnma", "property": "surface energy and work function", "of": {"face": "(0 0 1)", "termination": "Sc, with P at 0.52 Å beneath it as cut"}, "method": {"name": "r²SCAN on a slab", "program": "dft", "known_error": "In our r²SCAN tests on four faces of Fe and Ni, work functions were 0.25 to 1.0 eV too low, and Fe's mean surface energy matched measurement; other magnets' are untested."}, "notes": ["The slab was started in the crystal's magnetic order, and no other was tried at the face.", "The surface stress is rough: in our test on one face of a metal, it went from 0.8 to 1.9 N/m with the mesh and the thickness.", "The moments are sizes, for each element's outermost atoms, however deep those lie. Each is within a sphere whose radius is about 0.4 of its atom's shortest bond, so a change in that bond at the face changes the value by that alone.", "The cut breaks 25.3 Sc–Co (2.73 to 2.75 Å), 16.9 Sc–P (2.67 Å), 8.4 Co–P (2.39 Å) and 8.4 Sc–Sc (3.24 Å) bonds per nm², for the two new faces together.", "The slab is bare and stoichiometric. A learned potential (PET-OMat) chose its cut and starting positions, from which r²SCAN relaxed it. A reconstruction may have been missed, and no other thickness was tried.", "The remaining notes are on the crystal's structure and ground state.", "r²SCAN can give a metal moments that are too large, or that the real one lacks, and can choose the wrong order."], "caution": "The crystal's structure or ground state is in some doubt; see the notes after the results.", "structure": {"cell": {"a": 6.262, "b": 3.785, "c": 6.927}, "sites": [["Sc", "4c", 0.0107, 0.25, 0.1886], ["Co", "4c", 0.15, 0.25, 0.5618], ["P", "4c", 0.2817, 0.25, 0.8862]], "relaxed_in": "r²SCAN", "starting_structure": "a calculated one from the Materials Project", "slab": {"atoms": 24, "thickness_A": 13.9, "surface_cell": {"a": 3.78, "b": 6.26, "gamma": 90.0}}}, "values": {"surface_energy_J_per_m2": 2.02, "work_function_eV": 2.89, "tensile_surface_stress_averaged_over_directions_N_per_m": 2.1, "outer_atoms_move_out_from_slab_middle_A": {"Sc": -0.03}, "moment_within_spheres_of_topmost_atoms_μB": {"Co": 1.5}, "their_moment_within_spheres_in_the_crystal_μB": {"Co": 0.99}}, "ground_state": {"method": "r²SCAN", "program": "dft", "energy_above_hull_meV_per_atom": 0, "magnetic_order": "ferromagnetic"}, "notes_on_the_results": {"notes": ["The remaining notes are on the crystal's structure and ground state.", "Learned potentials relaxed some other structures of this formula and put them higher, and DFT didn't calculate them, so one may still be lower."]}, "run_times": {"this_property": ["The learned potential PET-OMat, first guess at the structure, which DFT may not use (12 atoms): 9 s on 4 vCPUs (AMD EPYC).", "The learned potential PET-OMat, screening and relaxations of candidate slabs, 3 runs (at most 96 atoms): from 44 s (1 face) to 3.8 min (14 faces) on 16 vCPUs (AMD EPYC), summing to 5.3 min.", "r²SCAN relaxation in a fixed cell, 3 runs (spin-polarised, cell with vacuum): from 79 s (24 atoms, 60 k-points, 6 steps) to 2.6 min (24 atoms, 60 k-points, 7 steps) on 16 vCPUs (AMD EPYC), summing to 5.4 min.", "r²SCAN single point, 6 runs (spin-polarised): from 33 s (12 atoms, 1,320 k-points) to 1.9 min (24 atoms, 135 k-points, cell with vacuum) on 16 vCPUs (AMD EPYC), summing to 6.6 min.", "Together these used 4.6 vCPU-hours.", "These runs were for 3 cuts of its faces together."]}}